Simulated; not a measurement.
{"formula": "Sr2Ti3O8", "space_group": "C2/m", "property": "point defect", "of": {"defect": "Li on Sr's site"}, "method": {"name": "HSE06 supercell at one k-point, with the atoms held where r²SCAN left them after a search in PBEsol, and corrected for its size", "program": "VASP 6.6.1, with our DFT code for the band gap and the permittivities, and pydefect 0.10.1 for the correction", "known_error": "Only two deep acceptors' levels were checked, which were 0.06 and 0.13 eV deeper than measured."}, "notes": ["Charges from +3 to −1 were calculated, in a supercell of 65 atoms whose images lie 9.5 Å apart. There, at one mean-value k-point, away from Γ, VASP relaxed 13 defect structures with PBEsol, and then, with r²SCAN, the best at each charge that the defect held. A relaxation stops, often at its first step in the second functional, once it is predicted to gain under 4 meV more in the first or 8 meV in the second, and that gain is counted. One that runs out of steps may have up to 50 meV left. The size correction (after Kumagai and Oba) uses a static permittivity of 11 to 181 by axis.", "The remaining notes are on the crystal's structure and ground state.", "In a wide-gap oxide of Ti, V, Nb, Ta, Mo or W, the gap in r²SCAN is typically 0 to 15% below the measured edge of absorption, by our tests."], "caution": "Some of these results are doubtful; see the notes after them.", "values": {"host_band_gap_eV": 4.49, "transition_levels": [{"charges": "+2/+1", "above_valence_band_eV": 0.88, "below_conduction_band_eV": 3.61}, {"charges": "+1/-1", "above_valence_band_eV": 1.35, "below_conduction_band_eV": 3.15}]}, "structure": {"cell": {"a": 11.724, "b": 6.137, "c": 5.12, "beta": 110.07}, "sites": [["Sr", "4i", 0.2758, 0, 0.832], ["Ti", "2a", 0, 0, 0], ["Ti", "4h", 0, 0.2652, 0.5], ["O", "4i", 0.0947, 0, 0.3994], ["O", "4i", 0.3988, 0, 0.5316], ["O", "8j", 0.0961, 0.2176, 0.8861]], "relaxed_in": "r²SCAN", "starting_structure": "a calculated one, made by putting other elements into a structure from the Materials Project or the Crystallography Open Database and relaxing it with the learned potential PET-OMat"}, "ground_state": {"method": "r²SCAN", "program": "our DFT code", "energy_above_hull_meV_per_atom": 46, "magnetic_order": "none"}, "notes_on_the_results": {"notes": ["VASP then ran HSE06 on five of the defect's structures and on the perfect cell, with the atoms held. Those are the states that were stable in r²SCAN or might become so, and the hybrid hasn't tested any other charge. The valence-band top is the perfect cell's highest level, moved by r²SCAN's step from its k-point to the true top, and the gap of 4.5 eV is HSE06's by our DFT code.", "As the Fermi level rises through the gap, the defect's charge goes from +2 to +1, then −1. (+2/+1) lies 0.88 eV above the valence-band top and 3.61 eV below the conduction-band bottom. (+1/−1) lies 1.35 eV above the valence-band top and 3.15 eV below the conduction-band bottom. It takes more than one electron at once (negative U), and there the charge 0 lies 0.51 eV higher.", "Counting from the valence-band top, the study from r²SCAN's energies, in the same gap, has (+2/+1) at 0.86 eV; (+1/−1) at 1.16 eV.", "At a charge of −1, it has 3 O at 1.91 to 1.94 Å, where Sr had 6 O at 2.42 to 2.59 Å (of which 3 O are now 3.48 to 3.67 Å away), and lies 1.1 Å off the site. At a charge of +1, it has 3 O at 1.86 to 2.01 Å, where Sr had 6 O at 2.42 to 2.59 Å (of which 3 O are now 3.20 to 3.52 Å away), and lies 0.8 Å off the site, and one O atom has moved 1.1 Å off its site. At a charge of +2, with one unpaired electron and 91% of the atoms' spin on two O, it has 3 O at 1.91 to 2.11 Å, where Sr had 6 O at 2.42 to 2.59 Å (of which 3 O are now 2.87 to 3.36 Å away), and lies 0.7 Å off the site, and one O atom has moved 1.1 Å off its site.", "At a charge of +2, HSE06 leaves a force of 1.0 eV/Å, net of any in the perfect cell, on an atom, so that state might gain up to some tenths of an eV by relaxing.", "Places off the site weren't searched at a charge of −1, and so small an ion may lie lower at one. This Li has no valence electron left to give once the defect's charge is −1, so at +1 the further holes are on the host's atoms, some of which may have formed a new bond. Only the nearest neighbours are listed, so longer bonds may be left out.", "In the study in r²SCAN, the last hole at a charge of +2 is bound hardly more deeply, if at all, than one that traps itself in the perfect crystal, which gains 0.87 eV with its self-interaction avoided. So it may belong or pass to the host, and that charge may not be stable. In such a compound of Ti, HSE06's gap may be too wide as well as too narrow, and the levels' depths err with it."]}, "run_times": {"this_property": ["Our DFT code, r²SCAN single point (13 atoms, 60 k-points): 4 s on 4 vCPUs (AMD EPYC).", "Our DFT code, HSE06 single point with band energies (13 atoms, 30 k-points, bands at 10 k-points): 75 s on 16 vCPUs (AMD EPYC).", "Our DFT code, r²SCAN single point with band energies (13 atoms, 135 k-points, bands at 4 k-points): 9 s on 4 vCPUs (AMD EPYC).", "Our DFT code, r²SCAN DFPT Γ-point phonons, permittivity and Born charges with their ground state (13 atoms, 60 k-points, further k-points of its own for the field's response): 26 s on 16 vCPUs (AMD EPYC).", "Our DFT code, r²SCAN DFPT Γ-point phonons with their ground state (13 atoms, 216 k-points): 36 s on 16 vCPUs (AMD EPYC).", "pydefect, finite-size charge corrections, 25 runs: 2 to 4 s each on 4 vCPUs, summing to 64 s.", "Its runs, timed or not, include those on the perfect crystal, and the semilocal search for the defect's structures."]}}